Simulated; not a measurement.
{"formula": "CuP2Se6", "space_group": "C2/c", "property": "relaxed structure and formation energy", "method": {"name": "r²SCAN+rVV10", "program": "dft"}, "notes": ["The hull is built from a list of measured and predicted phases of these elements, in the same method. Most of those were relaxed by a learned potential and then loosely by DFT, which in a few left the potential's cell as it was.", "In our tests the cohesive energies of 22 transition metals missed by 0.4 eV per atom on average, and a compound carries its elements' errors in proportion.", "The states at the Fermi level are averaged over about 0.1 eV.", "A label such as Se1 counts that element's sites, in the structure's order.", "The formation energy is relative to fcc Cu, black P (measured enthalpies usually start from red P or else from white P, which lies higher) and trigonal Se.", "Our list of phases has no other structure of this formula, so none was compared."], "values": {"formation_energy_eV_per_atom": -0.032, "energy_above_hull_meV_per_atom": 62, "cohesive_energy_eV_per_atom": 3.08, "band_gap_eV": 0.0, "states_at_fermi_level_per_eV_per_atom": 0.42, "unenhanced_sommerfeld_coefficient_mJ_per_K2_per_mol_of_atoms": 1.0, "density_g_per_cm3": 4.6, "volume_Å3_per_atom": 24.04, "magnetic_order": "none", "dimensions_of_bonding": 3, "is_polar": false, "nearest_neighbours_Å": {"P–Se": 2.17, "Cu–Se": 2.37}, "neighbours": {"Cu": "4 Se (2 at 2.37 and 2 at 2.43 Å) [CuSe₄, with angles of 95, 98, 114 and 137°]", "P": "4 Se at 2.17 to 2.30 Å", "Se1": "1 P at 2.18 Å and 1 Cu at 2.43 Å (P–Se–Cu 110°)", "Se2": "1 P at 2.17 Å and 1 Cu at 2.37 Å (P–Se–Cu 111°)", "Se3": "2 P at 2.28 and 2.30 Å (107° apart)"}, "lowest_mixture_of_other_formulas": [{"formula": "P2Se7", "space_group": "P-1", "share_of_atoms": 0.438, "formation_energy_eV_per_atom": -0.041, "structure_is_by_analogy": true}, {"formula": "Cu2PSe4", "space_group": "I-42m", "share_of_atoms": 0.389, "formation_energy_eV_per_atom": -0.164, "structure_is_from": "OQMD"}, {"formula": "P2Se3", "space_group": "P2_1/c", "share_of_atoms": 0.174, "formation_energy_eV_per_atom": -0.069, "structure_is_by_analogy": true}], "energy_above_that_mixture_meV_per_atom": 62}, "structure": {"cell": {"a": 12.607, "b": 13.02, "c": 5.882, "beta": 116.31}, "sites": [["Cu", "4e", 0, 0.2102, 0.25], ["P", "8f", 0.2161, 0.416, 0.2938], ["Se", "8f", 0.0941, 0.0885, 0.5944], ["Se", "8f", 0.1294, 0.2775, 0.0926], ["Se", "8f", 0.146, 0.4307, 0.5882]], "relaxed_in": "r²SCAN+rVV10", "before_relaxation": {"source": "a calculated one from the Alexandria database", "space_group": "C2/c", "cell": {"a": 12.72, "b": 13.337, "c": 6.062, "beta": 116.25}, "sites": [["Cu", "4e", 0, 0.2105, 0.25], ["P", "8f", 0.2195, 0.4173, 0.2981], ["Se", "8f", 0.0896, 0.0886, 0.5887], ["Se", "8f", 0.131, 0.2809, 0.102], ["Se", "8f", 0.1493, 0.4332, 0.5873]]}}, "notes_on_the_results": {"notes": ["DFT reaches this structure both by itself and after a learned potential has taken the relaxation's first steps. No distortion of lower symmetry was looked for, except any that an order of spins or orbitals brings, so the crystal may be unstable against one.", "Through its 4 Se, Cu shares corners with 4 P. Through its 4 Se, P shares corners with 2 Cu and 2 P (P–Se–P 107°).", "No lower state came from starting with parallel or opposed spins."], "on_the_method": {"known_error": "On compounds with a large volume per atom in our tests, it missed measured formation enthalpies by 0.06 eV per atom and volumes by 1.7% on average. Its competing phases and elements may have used any of our builds. Put on one zero, their energies agreed within 0.13 meV per atom in nine of ten, but about one magnetic run in fifty ended in another state."}}, "run_times": {"relaxation_and_ground_state": ["The learned potential PET-MAD, first guess at the structure, which DFT may not use (18 atoms): 17 s on 4 vCPUs (AMD EPYC).", "r²SCAN+rVV10 single point, 13 runs: from 13 s (18 atoms, 24 k-points, spin-polarised) to 1.7 min (36 atoms, 48 k-points, spin-polarised, light settings) on 16 vCPUs (Intel Xeon), summing to 6.8 min.", "r²SCAN+rVV10 relaxation, 2 runs (18 atoms): 29 s (36 k-points, 7 steps) and 63 s (90 k-points, 9 steps) on 16 vCPUs (Intel Xeon).", "r²SCAN+rVV10 single point with band energies (18 atoms, 120 k-points, bands at 156 k-points): 54 s on 16 vCPUs (Intel Xeon).", "Together these used 2.5 vCPU-hours."]}}